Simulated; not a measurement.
{"title": "Dissociative adsorption, on bare Ni(111): SiH₂Cl₂ dissociates at its bond to Cl", "sort": "dissociative adsorption", "process": "Steps of this sort occur in chemical vapour and atomic layer deposition. These molecules and this surface are one of many combinations that were calculated for comparison, and need not be a working process.", "equation": "SiH₂Cl₂ → SiH₂Cl* + Cl*", "notation": "A star marks what is bound to the surface.", "surface": "bare Ni(111)", "molecules": ["SiH₂Cl₂, dichlorosilane (DCS)"], "series": [{"series": "on several surfaces: SiH₂Cl₂ dissociates at its bond to Cl", "what_changes": "the surface", "here": "bare Ni(111)"}], "method": {"slab": "The slab was cut from the bulk crystal, with 4 atomic layers. The lowest 2 are held at the bulk's places. The cell has r²SCAN+rVV10's own lattice constants. For this record DFT relaxed all but the 32 held atoms of the slab's 64 (Ni₆₄), in a periodic cell of 9.80 by 9.80 Å at 120° (0.83 nm²) that is 25 Å high.", "dft": "Plane-wave PAW DFT in our DFT code, with a cutoff of 510 eV (around which the plane waves fade out), a 3×3 mesh of k-points shifted from Γ by 0.5 and 0.5 of a step, Gaussian smearing of 0.2 eV and a dipole correction. Each gas is one molecule in a box, at the same cutoff. Structures were converged on r²SCAN+rVV10's own forces, to 0.03 eV/Å unless a doubt says otherwise, by our optimiser, in which a learned potential only chooses the next point. Each energy is then a single point with a search for lower electronic states, magnetic ones included. That search keeps the metal's magnetic order.", "search": "Paths were searched with the potential PET-MAD (PET-MAD-S 1.6, learned from r²SCAN without spin), with D3(BJ) added. From 6 choices of reacting atoms it relaxed 240 poses with the bonds half made, tried to climb from 27 of them to saddles, and drove the bonds from 30 other starts, and found 16 paths, repeats included. The choices were of these sorts: over one Ni atom; with the molecule's Si brought to a Ni atom bonded to nine Ni, and its Cl to a Ni atom bonded to nine Ni; with only the ligand brought to a Ni atom bonded to nine Ni. A second learned potential made 79 further searches for saddles and relaxed 200 poses of the adsorbed gas. 2 of the lowest paths were then tried in DFT. A path, or another reaction altogether, may exist.", "zero_point_terms": "They are harmonic, from the vibrations of 6 atoms at and around the reacting bonds, with all the others held. Each is for r²SCAN+rVV10's own states, and needn't suit a method whose value is between others.", "warnings": "The optimiser's points go through the program's interface for dynamics, which can warn of a trajectory's energy whenever the search jumps to an unrelated structure. A real change of electronic state at a given structure shows against its single point, and is then listed as a doubt."}, "known_errors": ["This sort of step missed our check against measurements. Against 10 barriers from the gas to the dissociation of H₂, CH₄ and NH₃ on elemental metals, derived from experiments, r²SCAN+rVV10 was off by 0.34 eV on average (55% of their mean size), and too low in 9. Of 24 differences over 0.3 eV between those cases, r²SCAN+rVV10 had the right sign in 24, and was off by 0.26 eV (35%) on average. Most of the references are for a rigid face, where ours relaxes. That of H₂ on Ru is on the way in from the gas, where ours is a later saddle. No precursor was checked.", "In 97 random steps of this kind, searched with one potential, a second search with twice the tries found a path more than 0.1 eV lower, or one with no barrier, in 16, where barriers averaged 0.9 eV. Three slower ones hadn't ended, and neither search can find a mechanism that wasn't among its routes.", "On our structures, mostly of non-metals, VASP's single points repeated 133 of r²SCAN+rVV10's barriers to 0.008 eV on average (1% of their mean size), and 159 reaction energies to 0.012 eV (1%). A finer k-mesh moved such values by under 0.01 eV on average (under 1%), and by 0.17 eV at most.", "Energies are electronic ones, extrapolated to no smearing, with no zero-point, thermal or entropy terms and no spin–orbit coupling. They hold for this slab and coverage, and the slab's size wasn't varied for this case."], "doubts": ["Some of these results are doubtful; see the notes after them."], "reacting_bonds": {"where_the_product's_search_began": "with only the ligand brought to a Ni atom bonded to nine Ni", "bonds_to_break": ["Si65–Cl68"], "pairs_that_the_search_drew_together": ["Cl68–Ni51"]}, "outcome": "No path for this step was found, so the barrier is unknown. One search ended thus: “It reacted in another way first.” The product is the lowest that a separate search with the potential found, relaxed by DFT.", "values": [{"quantity": "barrier", "definition": "No path was found.", "eV": null}, {"quantity": "reaction energy", "definition": "The energy of the surface after the step less that of the reactants apart. It's negative where the step releases energy.", "eV": {"r²SCAN+rVV10": -2.59, "rev-vdW-DF2": -2.06, "RPBE": -0.73}, "zero_point_term_to_add_eV": {"r²SCAN+rVV10": -0.04}}], "states": {"about": "All of these are r²SCAN+rVV10's, unless a key names another method. An atom's number is its place in the cell, and a bonded neighbour is any atom within about 1.3 times the sum of the covalent radii, which at a saddle can be a mere contact. Energies count from the surface before the step, with any arriving gas far away. Stiff vibrations are the harmonic ones above 1300 cm⁻¹, of the atoms around the reacting bonds alone. Atoms' moments are Hirshfeld's. Where a molecule has no bound empty level, its LUMO is a state of its box. A d band's centre is taken from 10 eV below the Fermi level to 5 eV above. The dipole is the whole cell's, and is positive where its positive end is on top.", "in_order": [{"state": "the surface before the step", "is": "a minimum", "bonded_neighbours_Å": {"Ni51": "9 Ni at 2.44 to 2.45"}, "bader_charges_e": {"Ni51": -0.03}, "moments_muB": {"cell": 50.64, "Ni51": 0.81}, "work_function_eV": 4.99, "d_band_centres_from_the_fermi_level_eV": {"Ni51": -1.93}, "cell's_moment_by_method_muB": {"r²SCAN+rVV10": 50.6, "rev-vdW-DF2": 41.1, "RPBE": 41.9}, "dipole_e_Å": 0.0}, {"state": "the arriving gas", "is": "a molecule of SiH₂Cl₂", "lengths_Å": {"Si65–Cl68": 2.04}, "stiff_vibrations_per_cm": [2266, 2280], "bonded_neighbours_Å": {"Si65": "H67 1.47, H66 1.47, Cl68 2.04, Cl69 2.04", "Cl68": "Si65 2.04"}, "bader_charges_e": {"Si65": 2.91, "Cl68": -0.78}, "homo_lumo_gap_eV": {"r²SCAN+rVV10": 7.38}}, {"state": "the surface after the step", "is": "a minimum", "energy_eV": -2.59, "lengths_Å": {"Si65–Cl68": 4.33, "Cl68–Ni51": 2.3}, "stiff_vibrations_per_cm": [1612, 2197], "bonded_neighbours_Å": {"Ni51": "Cl68 2.30, 9 Ni at 2.40 to 2.53", "Si65": "H67 1.48, H66 1.70, Ni55 2.16, Ni54 2.22, Cl69 2.17", "Cl68": "Ni62 2.30, Ni51 2.30, Ni63 2.31"}, "bader_charges_e": {"Ni51": 0.14, "Si65": 1.96, "Cl68": -0.52, "sum over the atoms from the gas": -0.42}, "moments_muB": {"cell": 49.5, "Ni51": 0.77, "Si65": -0.02, "Cl68": 0.07}, "work_function_eV": 4.87, "cell's_moment_by_method_muB": {"r²SCAN+rVV10": 49.5, "rev-vdW-DF2": 40.2, "RPBE": 41.2}, "dipole_e_Å": 0.06, "other_bonds_since_the_reactants": "Ni54–Si65, Ni54–H66, Ni55–Si65, Ni59–Cl69, Ni62–Cl68 and Ni63–Cl68 formed"}]}, "structures": {"about": "Positions in Å of the reacting groups and the atoms that hold them, with the vacuum along +z. The slab is periodic in its plane, so two bonded atoms may be printed a cell apart. The minima and saddles are r²SCAN+rVV10's.", "the surface before the step": "Ni51 2.46 1.41 11.98; Ni54 6.13 -0.71 11.98; Ni55 4.91 1.41 11.98; Ni59 7.36 1.41 11.98; Ni62 1.23 -0.71 11.98; Ni63 0.01 1.41 11.98", "the surface after the step": "Ni51 2.49 1.44 12.03; Ni54 6.14 -0.78 12.07; Ni55 4.89 1.44 11.95; Ni59 7.37 1.44 12.10; Ni62 11.04 -0.76 12.02; Ni63 9.79 1.43 12.00; Si65 5.55 0.51 13.79; H66 6.23 -1.04 13.61; H67 4.79 0.28 15.04; Cl68 11.02 0.69 13.80; Cl69 7.33 1.48 14.55"}, "notes_on_the_results": {"doubts": ["One of the potential's lowest adsorbed complexes reacted as DFT relaxed it, by this step or another, so there may be a way with no barrier, or a deeper well before the saddle."]}, "run_times": ["search for the step's paths with the learned potential PET-MAD and D3(BJ), 2 runs (69 atoms): 2,486 to 3,660 s each on 16 vCPUs (AMD EPYC).", "first guesses at the step's saddles with the learned potential PET-MAD and D3(BJ), 2 runs (69 atoms): 278 to 339 s each on 16 vCPUs (AMD EPYC).", "searches for saddles and their ends with a learned potential, and not DFT, 4 runs (69 atoms): 10 to 125 s each on one shared H100.", "relaxations with a learned potential, and not DFT, 3 runs (69 atoms): 14 to 30 s each on one shared H100.", "checks of the proposed structures with the learned potential PET-MAD and D3(BJ), 3 runs (69 atoms): 19 to 61 s each on 8 vCPUs (AMD EPYC, Intel Xeon).", "r²SCAN+rVV10 relaxation in our DFT code, with the learned potential PET-MAD choosing the steps, 10 runs (64 to 69 atoms): 522 to 5,123 s each on 16 vCPUs (AMD EPYC, Intel Xeon).", "r²SCAN+rVV10 single point in our DFT code, with a search for lower electronic states, 10 runs (64 to 69 atoms): 388 to 907 s each on 16 vCPUs (AMD EPYC, AMD EPYC 9755, Intel Xeon, Intel Xeon 6975P-C).", "r²SCAN+rVV10 relaxation of a molecule in our DFT code, with the learned potential PET-MAD choosing the steps (5 atoms): 16 s on 8 vCPUs (AMD EPYC).", "r²SCAN+rVV10 single point of a molecule in our DFT code, with a search for lower electronic states (5 atoms): 19 s on 8 vCPUs (AMD EPYC).", "r²SCAN+rVV10 search for saddles and their ends in our DFT code, with the learned potential PET-MAD choosing the steps, 2 runs (69 atoms): 21,918 to 44,598 s each on 16 vCPUs (Intel Xeon).", "search for the lowest product with the learned potential PET-MAD and D3(BJ) (69 atoms): 173 s on 16 vCPUs (Intel Xeon).", "rev-vdW-DF2 single point of a molecule in our DFT code, with a search for lower electronic states (5 atoms): 14 s on 8 vCPUs (AMD EPYC).", "RPBE single point of a molecule in our DFT code, with a search for lower electronic states (5 atoms): 9 s on 8 vCPUs (AMD EPYC).", "rev-vdW-DF2 single point in our DFT code, with a search for lower electronic states, 2 runs (64 to 69 atoms): 284 to 356 s each on 16 vCPUs (Intel Xeon).", "RPBE single point in our DFT code, with a search for lower electronic states, 2 runs (64 to 69 atoms): 137 to 160 s each on 16 vCPUs (AMD EPYC, Intel Xeon).", "r²SCAN+rVV10 force constants by finite differences in our DFT code, 2 runs (64 to 69 atoms): 507 to 3,374 s each on 16 vCPUs (AMD EPYC, Intel Xeon).", "r²SCAN+rVV10 force constants by finite differences in our DFT code (5 atoms): 112 s on 8 vCPUs (AMD EPYC)."]}